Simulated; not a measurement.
{"material": "amorphous In₄₅Sn₄₀W₁₅ oxide", "family": "amorphous oxide semiconductors", "design": {"base": "In", "second": "W", "second_percent": 15, "third": "Sn", "third_percent": 40, "fourth": null, "fourth_percent": 0}, "nominal_atomic_percent": {"In": 15.38, "O": 65.81, "Sn": 13.68, "W": 5.13}, "method": "One cell of this glass, which learned potentials quenched from the melt and DFT then relaxed. One cell's values scatter about the glass's. Springs kept the hot anions from pairing. So fast a quench leaves more disorder than a real glass has, and the composition may really crystallise or unmix. VASP then calculated the cells in r²SCAN+rVV10 at one k-point, without spin. A cell counts as relaxed if no force is over 0.15 eV/Å. A learned potential proposes how the ions follow a strain or a field, and directions in which it slides are pinned. That can leave one cell's modulus a fifth too high. The moduli are Voigt's averages, an upper bound. Neighbours are counted within 1.32 times the cation's usual distance to its three nearest anions, and their means are over the cations. The mean bond length averages each kind of bond's median. The formation energy is from the elements' crystals and molecules, whose runs had their own cutoff and k-meshes, with no correction. The electrons' responses are plain r²SCAN's. ε∞ is from our DFT code, by perturbation theory on a 3×3×3 mesh, with the cells as VASP had relaxed them. The ions' part of κ is VASP's, with Born charges from a finite field at one k-point. The spectrum is VASP's, of independent electrons on a 3×3×3 mesh, with the empty bands raised by HSE06's shift. Tauc's line is fitted where α is 30,000 to 200,000 per cm, and no gap is given where it ends well below the cells' lowest transitions. The index is at 633 nm, from our DFT code's ε∞, with that spectrum's dispersion.", "check_against_measurements": {"summary": "Against measurements on dense films and bulk glasses of oxides and oxynitrides, this method's mean error, and its root-mean-square error in a change, were: density 1% low and 5% (45 cases); Young's modulus 18% low and 21% (29 cases); index 1% high and 3% (34 cases); dielectric constant κ 3% low and 37% (76 cases); Tauc gap 13% low and 23% (31 cases, and 1 with no value). Over amorphous materials of all sorts, they were 1% high and 2% for 50 bond lengths, and 1% high and 13% for 53 coordination numbers. No formation energy or thermal conductivity was compared. Those cases had ε∞ from VASP's finite field at one k-point, so the index and κ with our DFT code's ε∞ haven't been compared with measurements.", "properties": {"density": {"bar": "met", "least_change_taken_as_resolved": "12%"}, "Young's modulus": {"bar": "missed, with an error in a change of 21% (23% among films), against a bar of 11% and 64% for predicting no change", "least_change_taken_as_resolved": "26%"}, "refractive index": {"bar": "missed, with an error in a change of 4.1% among films, against a bar of 3.5% and 19% for predicting no change", "least_change_taken_as_resolved": "7%"}, "dielectric constant κ": {"bar": "missed, with an error in a change of 37% (45% among films), against a bar of 15% and 90% for predicting no change", "least_change_taken_as_resolved": "57%"}, "mean bond length": {"bar": "missed, with an error in a change of 2.7% among films, against a bar of 2% and 22% for predicting no change", "least_change_taken_as_resolved": "4%"}, "mean coordination number": {"bar": "missed, with an error in a change of 13% (15% among films), against a bar of 10% and 69% for predicting no change", "least_change_taken_as_resolved": "17%"}}}, "atoms_in_the_cell": {"In": 16, "O": 67, "Sn": 14, "W": 5}, "density_g_per_cm3": 6.611, "youngs_modulus_gpa": 90.234, "mean_coordination": 5.6, "mean_bond_length_angstrom": 2.069, "formation_energy_ev_per_atom": -1.866, "static_dielectric_constant": 15.669, "refractive_index": 2.076, "tauc_gap_ev": 3.107, "bulk_modulus_gpa": 88.591, "shear_modulus_gpa": 33.916, "electronic_dielectric_constant": 4.118, "hse06_gap_between_levels_at_gamma_ev": 2.84, "failures": [], "structure_from_the_learned_potential": {"cubic_cell_side_angstrom": 11.143, "positions_angstrom": {"In": [[5.179, 6.296, 2.773], [7.231, 7.717, 10.86], [10.487, 6.321, 6.418], [1.293, 5.567, 2.97], [1.53, 3.57, 6.021], [3.394, 4.246, 8.839], [3.736, 1.44, 3.755], [6.904, 6.627, 5.985], [3.18, 3.85, 0.972], [6.664, 4.61, 10.877], [8.957, 3.435, 5.686], [2.13, 9.232, 3.314], [5.025, 9.676, 5.169], [6.779, 10.982, 9.604], [1.306, 9.5, 6.951], [10.706, 7.977, 1.143]], "O": [[3.194, 3.213, 4.692], [6.981, 9.197, 1.141], [8.758, 9.492, 4.79], [5.832, 1.22, 8.453], [6.645, 8.657, 5.977], [0.894, 10.14, 8.888], [3.262, 5.699, 2.012], [10.075, 2.365, 0.004], [6.986, 6.961, 3.623], [10.73, 4.232, 6.404], [3.322, 1.908, 1.776], [4.08, 8.109, 1.932], [3.005, 7.985, 7.698], [0.857, 7.676, 6.095], [0.817, 1.963, 4.639], [9.411, 1.301, 5.071], [6.104, 9.813, 3.397], [7.91, 5.997, 9.688], [4.638, 2.861, 7.008], [8.29, 4.606, 1.433], [3.207, 5.109, 6.907], [1.586, 5.49, 4.951], [3.311, 0.422, 9.125], [8.803, 5.75, 5.241], [5.399, 0.15, 0.223], [7.432, 2.93, 9.878], [7.857, 1.856, 1.613], [1.192, 3.953, 1.654], [8.072, 3.615, 3.795], [9.818, 4.278, 9.32], [4.773, 9.909, 7.483], [10.828, 10.122, 0.773], [3.086, 8.74, 5.125], [0.505, 10.449, 4.02], [9.353, 7.747, 10.694], [8.7, 7.575, 7.135], [10.527, 1.775, 2.379], [1.379, 8.02, 11.088], [2.864, 5.405, 10.528], [5.441, 4.563, 9.145], [3.687, 10.565, 3.158], [6.364, 8.95, 9.405], [3.009, 10.264, 0.671], [7.804, 10.523, 7.638], [4.612, 0.525, 5.469], [1.393, 0.962, 10.696], [4.518, 6.344, 4.963], [6.502, 4.589, 6.365], [5.483, 6.961, 7.764], [2.018, 2.871, 7.953], [10.677, 5.657, 0.281], [5.595, 4.348, 3.589], [8.66, 0.399, 10.225], [3.656, 2.839, 10.394], [5.924, 6.353, 0.69], [2.119, 0.308, 6.827], [10.621, 1.523, 8.151], [10.399, 4.927, 3.053], [5.859, 1.669, 3.396], [1.078, 7.631, 2.602], [8.201, 2.671, 7.423], [9.094, 10.766, 2.631], [4.062, 8.159, 10.152], [5.664, 3.496, 1.221], [10.317, 9.769, 6.847], [9.197, 7.591, 2.508], [10.839, 6.619, 8.534]], "Sn": [[9.223, 2.278, 9.246], [1.317, 1.076, 8.622], [8.562, 5.721, 3.198], [3.112, 7.075, 0.394], [1.314, 10.033, 10.779], [3.517, 1.001, 11.09], [9.432, 0.586, 0.928], [4.152, 0.835, 7.356], [2.748, 6.862, 5.944], [10.363, 3.817, 1.337], [4.69, 4.309, 5.467], [6.383, 3.177, 8.076], [5.019, 9.904, 1.653], [7.94, 9.126, 3.004]], "W": [[4.711, 8.358, 8.456], [9.795, 5.997, 9.822], [10.733, 0.883, 3.976], [8.614, 9.341, 6.601], [6.769, 2.91, 2.567]]}}, "structure_relaxed_by_dft": {"cubic_cell_side_angstrom": 11.131, "positions_angstrom": {"In": [[5.157, 6.304, 2.791], [7.198, 7.703, 10.843], [10.446, 6.335, 6.436], [1.273, 5.572, 2.955], [1.533, 3.574, 6.008], [3.377, 4.242, 8.832], [3.719, 1.438, 3.749], [6.887, 6.624, 5.983], [3.177, 3.846, 0.981], [6.619, 4.607, 10.864], [8.956, 3.421, 5.682], [2.13, 9.207, 3.296], [5.024, 9.67, 5.17], [6.772, 10.992, 9.605], [1.319, 9.478, 6.927], [10.702, 7.969, 1.148]], "O": [[3.201, 3.216, 4.677], [6.96, 9.176, 1.135], [8.782, 9.427, 4.775], [5.822, 1.22, 8.434], [6.648, 8.658, 5.984], [0.916, 10.103, 8.871], [3.251, 5.696, 2.025], [10.081, 2.367, 11.125], [6.97, 6.969, 3.613], [10.722, 4.249, 6.376], [3.299, 1.902, 1.773], [4.067, 8.12, 1.961], [3.022, 7.97, 7.68], [0.858, 7.644, 6.098], [0.822, 1.974, 4.634], [9.398, 1.281, 5.081], [6.104, 9.811, 3.398], [7.881, 5.983, 9.715], [4.635, 2.854, 6.986], [8.229, 4.602, 1.443], [3.212, 5.105, 6.904], [1.639, 5.473, 4.92], [3.308, 0.43, 9.11], [8.781, 5.754, 5.233], [5.409, 0.171, 0.231], [7.41, 2.918, 9.874], [7.862, 1.855, 1.591], [1.189, 3.936, 1.651], [8.062, 3.589, 3.798], [9.791, 4.28, 9.292], [4.759, 9.918, 7.46], [10.832, 10.107, 0.755], [3.086, 8.718, 5.108], [0.52, 10.436, 4.034], [9.339, 7.74, 10.674], [8.675, 7.563, 7.155], [10.516, 1.771, 2.379], [1.432, 7.996, 0.015], [2.86, 5.402, 10.511], [5.427, 4.556, 9.124], [3.669, 10.56, 3.151], [6.37, 8.957, 9.379], [3.04, 10.252, 0.654], [7.793, 10.543, 7.603], [4.618, 0.538, 5.453], [1.39, 0.945, 10.684], [4.547, 6.35, 4.981], [6.505, 4.578, 6.369], [5.5, 6.938, 7.783], [2.001, 2.869, 7.943], [10.654, 5.641, 0.3], [5.612, 4.355, 3.588], [8.666, 0.391, 10.214], [3.666, 2.843, 10.381], [5.777, 6.374, 0.642], [2.114, 0.306, 6.806], [10.605, 1.52, 8.137], [10.372, 4.905, 3.061], [5.845, 1.656, 3.362], [0.997, 7.633, 2.682], [8.193, 2.658, 7.413], [9.087, 10.732, 2.614], [4.048, 8.216, 10.126], [5.631, 3.499, 1.222], [10.318, 9.751, 6.847], [9.154, 7.558, 2.459], [10.846, 6.623, 8.547]], "Sn": [[9.207, 2.282, 9.234], [1.309, 1.066, 8.61], [8.537, 5.709, 3.196], [3.21, 7.053, 0.38], [1.345, 9.996, 10.762], [3.518, 1.008, 11.073], [9.449, 0.582, 0.924], [4.14, 0.84, 7.337], [2.751, 6.847, 5.937], [10.349, 3.8, 1.348], [4.695, 4.305, 5.46], [6.374, 3.168, 8.065], [5.011, 9.912, 1.66], [7.928, 9.099, 2.999]], "W": [[4.728, 8.363, 8.435], [9.782, 5.998, 9.825], [10.726, 0.874, 3.982], [8.607, 9.333, 6.597], [6.767, 2.907, 2.553]]}}, "run_times": ["r²SCAN response to a field in our DFT code, 4 runs (98 to 102 atoms): 31 to 36 s each on one H100."]}